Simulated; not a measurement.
{"formula": "RbNaCdCl4", "space_group": "P2_1/m", "property": "orbital make-up of the electronic states", "method": {"name": "r²SCAN+rVV10, with Löwdin's projections of the states", "program": "our DFT code", "known_error": "In our tests on 61 crystals, our DFT code and VASP agreed within 0.05 eV on a centre and 1 point on a share nine times in ten, but another choice of orbitals often changes a share by 10 to 60% of itself, and typically moves a centre by 0.1 eV, or by 0.3 for an early metal's d and 0.7 for a metal's p."}, "notes": ["Our DFT code projects the states on free atoms' orbitals, made orthogonal by Löwdin's method, and our own script averages over energy, so counts and shares are approximate.", "A shell's centre is the mean energy of the middle 80% of its filled states, over all its element's atoms, and its marks are the means around their 10% and 90% points. Its count includes its share of the bonds, so a formally empty shell has one too.", "In our tests against measurement (in arXiv:1505.05245 and arXiv:2007.11150), r²SCAN put the d states of Zn and Cd 1.6 to 3.2 eV too high.", "Energies are from the valence-band top, and states are counted down to −17 eV. A shell may have gaps between its marks, so its centre is a mean and needn't be a level. Weight in a distant band can pull a mark far out, and the centre too.", "The shares of the highest filled and the lowest empty state are means over any states that are degenerate with them. Those within 0.3 eV can differ, since a flatter band nearby can outweigh that state.", "These states are calculated without spin–orbit coupling, which would split Rb 4p.", "The remaining notes are on the crystal's structure and ground state.", "The gap of a halide in r²SCAN+rVV10 is typically 25 to 35% too narrow, by our tests."], "caution": "Some of these results are doubtful; see the notes after them.", "structure": {"cell": {"a": 6.907, "b": 6.975, "c": 8.7, "beta": 106.44}, "sites": [["Rb", "2e", 0.228, 0.25, 0.0462], ["Na", "2e", 0.2011, 0.25, 0.5496], ["Cd", "2e", 0.7528, 0.25, 0.6623], ["Cl", "2e", 0.5027, 0.25, 0.4022], ["Cl", "2e", 0.5839, 0.25, 0.8746], ["Cl", "4f", -0.0138, 0.4931, 0.2857]], "relaxed_in": "r²SCAN+rVV10", "starting_structure": "a calculated one from the Alexandria database"}, "values": {"filled_shells": {"Rb 4p": {"electrons_per_atom": 6.0, "centre_eV": -8.67, "lower_mark_eV": -8.7, "upper_mark_eV": -8.6}, "Cd 4d": {"electrons_per_atom": 10.0, "centre_eV": -6.55, "lower_mark_eV": -6.6, "upper_mark_eV": -5.9}, "Cl 3p": {"electrons_per_atom": 5.7, "centre_eV": -1.12, "lower_mark_eV": -2.5, "upper_mark_eV": -0.5}}, "shares_within_0.3_eV_of_the_valence_band_top_percent": {"Cl 3p": 96, "Cd 4d": 3, "the rest": 1}, "shares_within_0.3_eV_of_the_conduction_band_bottom_percent": {"Cl 3p": 15, "the rest": 85}, "shares_of_the_highest_filled_state_percent": {"Cl 3p": 97, "Cd 4d": 3, "the rest": 1}, "shares_of_the_lowest_empty_state_percent": {"Cl 3p": 12, "the rest": 88}}, "ground_state": {"method": "r²SCAN+rVV10", "program": "our DFT code", "energy_above_hull_meV_per_atom": 95, "magnetic_order": "none"}, "notes_on_the_results": {"notes": ["The highest energy at which Rb 4p holds most of the states is −8.60 eV, and the next band begins 1.95 eV above that.", "The rest of the states lies in shells that aren't named, such as most elements' outer s, or in no orbital, as between the atoms. At the conduction-band bottom it is so large that the named shells are a poor description. Most metals' empty p shells aren't projected on, so their neighbours' counts and shares take in part of that weight."]}, "run_times": {"this_property": ["Our DFT code, r²SCAN+rVV10 single point with density of states (14 atoms, 48 k-points, 504-point k-mesh for the density of states): 48 s on 16 vCPUs (Intel Xeon)."]}}